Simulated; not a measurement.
{"formula": "NaLiMgO2", "space_group": "P3m1", "property": "refractive index and optical absorption", "method": {"name": "r²SCAN by independent particles, moved to HSE06's gap, without excitons, local fields, phonons or spin–orbit coupling", "program": "dft", "known_error": "In our tests on 54 crystals with direct gaps over 1.2 eV, it missed the refractive index measured below the gap by 3% on average, while Abbe numbers were about a quarter too high, and absorption near the edge was often only half the measured."}, "notes": ["The onsets rest on HSE06's gap, which is too narrow in such oxides, and leave out excitons, which lower a real edge and so take back some of that error: little of it in MgO, and more than all of it in cubic Li₂O.", "The remaining notes are on the crystal's structure and ground state.", "The gap in r²SCAN is typically 20 to 30% too narrow, by our tests."], "structure": {"cell": {"a": 3.289, "c": 5.791}, "sites": [["Na", "1a", 0, 0, 0], ["Li", "1b", "1/3", "2/3", 0.2968], ["Mg", "1c", "2/3", "1/3", 0.5958], ["O", "1b", "1/3", "2/3", 0.699], ["O", "1c", "2/3", "1/3", 0.2556]], "relaxed_in": "r²SCAN", "starting_structure": "a calculated one, made by putting other elements into a structure from the Materials Project or the Crystallography Open Database and relaxing it with the learned potential PET-OMat"}, "values": {"refractive_index_at_long_wavelengths": 1.62, "electronic_permittivity": 2.62, "refractive_index_at_589_nm": 1.64, "refractive_index_at_589_nm_by_polarisation": {"across c": 1.62, "along c": 1.67}, "birefringence_at_long_wavelengths": 0.045, "birefringence_at_589_nm": 0.05, "abbe_number": 40, "onset_of_direct_absorption_at_1_per_μm_eV": 4.7, "onset_above_band_gap_eV": 0.06, "onset_of_direct_absorption_at_10_per_μm_eV": 5.96, "direct_absorption_at_589_nm_per_μm": 0, "efficiency_of_an_ideal_solar_cell_0.5_μm_thick_by_direct_absorption_percent": 0.0}, "ground_state": {"method": "r²SCAN", "program": "dft", "energy_above_hull_meV_per_atom": 37, "magnetic_order": "none"}, "notes_on_the_results": {"notes": ["Every transition is moved up by 0.93 eV, which makes the least direct gap 4.64 eV, as in HSE06. That is also its band gap.", "The transition across r²SCAN's least direct gap, at Γ, is allowed: its Kane energy 2|p|²/m is 1.54 eV, as a mean over polarisations (2.3 across c and 0.00 along c). That is summed over the 2 transitions within about 0.03 eV of the lowest.", "Some polarisation reaches 1 per μm at 4.67 eV, and at 5.17 eV all of them do, a spread of 0.50 eV. By axis, it is first reached at 4.67 eV across c and 5.17 eV along c.", "Up to 12 eV, the mean ε₂, smoothed by 0.1 eV, has peaks of 2.8 at 9.3 eV and 2.6 at 11.4 eV."]}, "run_times": {"this_property": ["HSE06 single point (5 atoms, 144 k-points): 8 s on 16 vCPUs (Intel Xeon).", "r²SCAN single point with independent-particle optics (5 atoms, 375 k-points, 31 bands, k·p interpolation between the k-points): 20 s on 4 vCPUs (Intel Xeon).", "r²SCAN single point with independent-particle optics (5 atoms, 375 k-points, 1 k-point for the optics, 9 empty bands): 9 s on 4 vCPUs (Intel Xeon).", "Together these used 4.1 vCPU-minutes."]}}